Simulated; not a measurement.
{"formula": "AgV3O8", "space_group": "C2/m", "property": "effective masses", "method": {"name": "r²SCAN without spin–orbit coupling or phonons, as the bare bands' conductivity masses, averaged over each edge's carriers at 300 K", "program": "The DFT code and BoltzTraP2 26.3.1"}, "notes": ["A carrier's mass is the harmonic mean over directions.", "The distance to the next band is the least at one k-point, among the states within 0.1 eV of the edge.", "Values are capped at 50 mₑ. A heavier mass is only rough, and the interpolation's noise can make it far too light.", "Coordinates of k are in the reciprocal axes of the conventional cell.", "The remaining notes are on the crystal's structure and ground state.", "r²SCAN puts Cu's and Ag's filled d levels too high, so such a compound's gap is typically 0.8 to 1.5 eV too narrow, and can close."], "caution": "Some of these results are doubtful; see the notes after them.", "values": {"electron_mass_mₑ": 1.4, "electron_masses_by_direction_mₑ": {"along b": 0.73, "along a": 1.4, "normal to the ab plane": "over 50"}, "electron_density_of_states_mass_mₑ": 2.6, "effective_density_of_conduction_states_at_300_K_per_cm3": 1e+20, "conduction_bottom_at": "zone-boundary point k = (0, 0, 0.5)", "distance_to_the_next_conduction_band_eV": 0.36, "hole_mass_mₑ": 1.9, "hole_masses_by_direction_mₑ": {"at 2° from c": 0.67, "at 2° from the normal to the bc plane": 34, "along b": "over 50"}, "hole_density_of_states_mass_mₑ": 6.4, "effective_density_of_valence_states_at_300_K_per_cm3": 4.1e+20, "valence_top_at": "zone-boundary point k = (1, 0, −0.5)", "distance_to_the_next_valence_band_eV": 0.65}, "structure": {"cell": {"a": 8.609, "b": 5.506, "c": 7.072, "beta": 94.82}, "sites": [["Ag", "2a", 0, 0, 0], ["V", "2c", 0, 0, 0.5], ["V", "4i", 0.3432, 0, 0.2831], ["O", "4i", 0.2067, 0, 0.4472], ["O", "4i", 0.2518, 0, 0.0724], ["O", "8j", 0.0419, 0.2363, 0.6879]], "relaxed_in": "r²SCAN", "starting_structure": "a calculated one from the Open Quantum Materials Database"}, "ground_state": {"method": "r²SCAN", "program": "dft", "energy_above_hull_meV_per_atom": 70, "magnetic_order": "none"}, "notes_on_the_results": {"notes": ["Electrons, whose edge lies at the zone-boundary point k = (0, 0, 0.5): 0.73 mₑ along b, 1.43 along a and 64 normal to the ab plane, with a harmonic mean of 1.44. Their density-of-states mass, with all bands and valleys, is 2.59 mₑ. At the edge's own wavevector, the next band lies 0.48 eV higher. Among the states within 0.1 eV of the edge, that vertical distance falls to about 0.36 eV.", "Holes, whose edge lies at the zone-boundary point k = (1, 0, −0.5): 0.67 mₑ at 2° from c, 33.5 at 2° from the normal to the bc plane and 57 along b, with a harmonic mean of 1.94. Their density-of-states mass, with all bands and valleys, is 6.42 mₑ. At the edge's own wavevector, the next band lies 0.80 eV lower. Among the states within 0.1 eV of the edge, that vertical distance falls to about 0.65 eV.", "The gap of these bands, 0.43 eV, is well under HSE06's with spin–orbit coupling, 1.22, so their edges may be other states than the real ones, or have other shapes.", "The remaining notes are on the crystal's structure and ground state.", "The crystal lies 70 meV per atom above another structure of this formula, one from Alexandria in space group P2_1/m."], "on_the_method": {"known_error": "These bands' gap is far from HSE06's, which our tests don't cover, and a light band's mass can then be off by a factor of two or more."}}, "run_times": {"this_property": ["r²SCAN single point with band energies, 5 runs (12 atoms, 144 k-points): from 8 s (bands at 93 k-points) to 13 s (bands at 320 k-points) on 16 vCPUs (AMD EPYC), summing to 55 s.", "BoltzTraP2, band interpolation and Boltzmann transport (12 atoms, 3 bands, 616 irreducible k-points): 7 s on 4 vCPUs (AMD EPYC).", "Together these used 15 vCPU-minutes."]}}